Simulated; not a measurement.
{"formula": "Sc3NSe", "space_group": "Cmcm", "property": "electric field gradients and quadrupole couplings", "method": {"name": "r²SCAN", "program": "dft", "known_error": "In our tests on 74 crystals, 83 quadrupole couplings of various elements lay typically 10% from the measured ones, and within 25% four times in five, though small ones can be far off."}, "notes": ["The gradients are for atoms at rest. Vzz is the tensor's principal value of largest size. A coupling is the size of eQVzz/h, for the isotope's tabulated quadrupole moment Q (Stone, IAEA, INDC(NDS)-0833, 2021). A site's number counts its element's sites in the structure's order."], "caution": "Some of these results are doubtful; see the notes after them.", "structure": {"cell": {"a": 3.464, "b": 11.093, "c": 8.496}, "sites": [["Sc", "4c", 0, 0.0554, 0.25], ["Sc", "8f", 0, 0.3754, 0.0489], ["N", "4a", 0, 0, 0], ["Se", "4c", 0, 0.7485, 0.25]], "relaxed_in": "r²SCAN", "starting_structure": "a calculated one from the Alexandria database"}, "values": {"sites": {"Sc1": {"Vzz_1e21_V_per_m2": 6.34, "asymmetry": 0.88, "Vzz_axis": "along b", "isotope": "45Sc", "quadrupole_coupling_size_MHz": 33.7, "highest_NQR_line_MHz": 6.63}, "Sc2": {"Vzz_1e21_V_per_m2": 2.07, "asymmetry": 0.4, "Vzz_axis": "at 77° to its shortest bond (to N)", "isotope": "45Sc", "quadrupole_coupling_size_MHz": 11.0, "highest_NQR_line_MHz": 2.32}, "N": {"Vzz_1e21_V_per_m2": -1.0, "asymmetry": 0.13, "isotope": "14N", "quadrupole_coupling_size_MHz": 0.495, "highest_NQR_line_MHz": 0.387}, "Se": {"Vzz_1e21_V_per_m2": -9.15, "asymmetry": 0.26}}}, "ground_state": {"method": "r²SCAN", "program": "dft", "energy_above_hull_meV_per_atom": 63, "magnetic_order": "none"}, "notes_on_the_results": {"notes": ["At N and Se, a coarser mesh of k-points may change the gradient by up to a quarter, or by 0.04 × 10²¹ V/m² where it is small.", "Where the asymmetry is near 1, Vzz's sign and axis say little."]}, "run_times": {"this_property": ["r²SCAN single point with electric field gradients, 2 runs (10 atoms): 13 s (1,080 k-points) and 26 s (2,430 k-points) on 16 vCPUs (AMD EPYC)."]}}